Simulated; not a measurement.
{"material": "amorphous SiO₂/largely crystalline HfO₂ with an oxide layer of 75% Mo and 25% V", "family": "dipole layers between amorphous silica and largely crystalline hafnia", "design": {"dopant": "V", "codopant": "Mo", "share": 75}, "added_cations_1e14_per_cm2": {"Mo": 5.44, "V": 1.81}, "method": "Learned potentials made this structure. NEP89 quenched the two films, and PET-MAD relaxed them, and then, with every mass set to 25 u, melted the middle of the stack at 5000 K, held it at 3200 K for 4.5 ps, cooled it to 1400 K in 9 ps and then to 100 K, and relaxed it. r²SCAN at 500 eV (PAW, Γ point, dipole correction) then relaxed it for up to 12 steps, towards 0.12 eV/Å. Atoms tagged 0 stayed where the potentials put them, and those tagged 2 moved as one body. The undoped stacks' and crystalline oxides' values were calculated beforehand in the DFT code, with the same PAW files. A threshold shift is the vacuum step of a blank, which is the same stack with a layer of HfO₂, less this stack's.", "check_against_measurements": "This method missed its check: for six elements, differences between mean shifts were 0.32 V off, where 0.25 was allowed and predicting no change gives 0.44. That supports a large change's direction, and not its size. The other quantities are unchecked. No measured shift was compared for Mo. No measured shift was compared for V.", "limits": "There is no silicon channel, gate metal or fixed charge, and the layer was put at the interface by hand. The potentials have no explicit long-range electrostatics. PET-MAD's energies favour large dipoles more than r²SCAN's do, so it probably exaggerates differences between layers. The slab's free faces can set its gap. The melt's height is fixed by an assumed volume for each oxide, which the added thickness mostly repeats.", "note": "This is one small glass. Its step scatters from glass to glass by 0.6 to 1.2 V, depending on the layer, so only the mean of many is a prediction. A state's shares are as the DFT code divides it among the atoms, and another division would give other shares.", "zero_of_the_shifts": "The blank only adds HfO₂ to HfO₂, which should shift nothing, yet its vacuum step lies 0.26 ± 0.05 V from that of the stack with no layer, for an unknown cause. So the zero of these shifts is unsure by about that much, and those from the blank were mostly more negative than the measured ones. This layer's mean shift is negative from the blank and positive from the stack with no layer, so the calculation doesn't show which way it moves a threshold.", "threshold_shift_of_all_cells_V": {"mean": -0.216, "standard_error": 0.086, "cells": 121, "mean_from_the_stack_with_no_layer": 0.033}, "r2SCAN": {"vacuum_step_hafnia_less_silica_eV": -0.311, "slab_gap_eV": 1.853, "highest_filled_state_shares": {"O": 0.95, "Si": 0.0, "Hf": 0.05, "Mo": 0.0, "V": 0.0}, "lowest_empty_state_shares": {"O": 0.3, "Si": 0.01, "Hf": 0.01, "Mo": 0.06, "V": 0.62}, "threshold_shift_V": -1.369, "largest_force_left_eV_per_angstrom": 0.097, "dopants": {"Mo": {"effective_coordination_number": 3.86, "oxygen_bond_angstrom": 1.784, "share_of_its_oxygens_on_Si": 0.12, "share_of_its_oxygens_on_Hf": 0.5}, "V": {"effective_coordination_number": 3.73, "oxygen_bond_angstrom": 1.718, "share_of_its_oxygens_on_Si": 0.22, "share_of_its_oxygens_on_Hf": 0.67}}, "Si_O_Si_bridges": 45, "oxygens_on_one_Si": 6, "O_O_bonds": 0}, "structure_from_the_learned_potentials": {"cell_angstrom": [10.5, 10.5, 31.0], "elements": "O O Si O O Si O Si Si O O O Si O O O O O O O O O O Si O O O O O Si Si O Si Si O O O O Si O O O O Si Si O Si Si Si O O Si Si O Si O O O Si O O O Si O Si O O Si O O O Si O O Hf O O O Hf O Hf O O O O O O Hf O O Hf O O O O O Hf O Hf O Hf O Hf O Hf Hf O Hf Hf Hf O Hf O O Hf O O Hf O Hf O Hf O O O O O O O O Hf Hf O Hf O O O O Hf O Hf O O O O O O O O O O Mo Mo O O Mo Mo O O O V V O Mo O O O O O Mo O O O O O", "tags": "1011100100000111101111000110011001011110001000101000001011010010000110101212212112111221121111211222112222122221212121221122122111121112222112121111111111111111111111111111111", "positions_angstrom": [[6.578, 7.547, 11.399], [4.267, 9.809, 8.97], [2.174, 1.362, 11.918], [3.527, 2.154, 16.74], [0.605, 1.871, 12.016], [1.011, 0.326, 6.923], [6.202, 9.382, 7.05], [7.395, 0.07, 12.177], [4.406, 6.244, 7.392], [1.91, 1.123, 5.822], [3.037, 5.492, 7.782], [6.726, 3.792, 5.362], [10.164, 8.204, 6.81], [1.136, 6.443, 10.152], [8.189, 0.871, 13.364], [2.411, 10.454, 12.706], [8.574, 3.021, 11.804], [7.624, 4.59, 7.78], [2.322, 9.015, 10.542], [6.22, 9.667, 12.827], [3.071, 2.54, 12.572], [2.635, 1.072, 10.375], [8.337, 10.475, 8.04], [10.288, 6.881, 9.352], [7.386, 8.302, 9.089], [1.898, 3.992, 9.542], [8.298, 9.573, 11.256], [5.408, 3.419, 7.644], [9.9, 5.67, 8.346], [2.61, 8.926, 12.144], [5.68, 8.146, 12.622], [10.489, 1.35, 7.628], [3.357, 1.663, 6.348], [1.512, 4.992, 10.754], [8.288, 2.269, 6.709], [0.204, 4.435, 11.54], [2.662, 5.05, 11.902], [0.091, 5.913, 14.774], [7.877, 8.126, 10.609], [9.252, 4.658, 5.858], [2.946, 2.609, 7.629], [0.332, 9.541, 6.197], [4.082, 8.285, 12.377], [2.288, 4.052, 7.958], [7.985, 3.82, 6.39], [8.599, 2.178, 9.344], [7.615, 2.539, 10.565], [4.647, 9.438, 7.429], [2.77, 10.19, 9.509], [0.233, 6.815, 6.175], [1.908, 10.267, 8.147], [6.268, 4.406, 8.633], [8.918, 1.454, 7.947], [4.84, 5.424, 6.026], [2.982, 4.049, 13.159], [10.433, 8.205, 8.424], [1.504, 7.979, 12.876], [6.58, 3.71, 10.071], [7.622, 9.087, 7.704], [9.149, 7.127, 10.483], [4.16, 0.255, 6.576], [5.475, 5.844, 8.6], [10.128, 3.143, 12.299], [4.175, 7.852, 7.182], [10.364, 5.351, 6.814], [8.543, 8.26, 6.651], [1.026, 4.237, 6.957], [0.393, 4.315, 14.976], [2.775, 7.809, 21.721], [4.233, 2.712, 5.432], [6.827, 1.256, 11.171], [5.255, 3.833, 6.047], [5.101, 4.074, 18.439], [6.752, 0.783, 25.577], [3.76, 10.394, 19.093], [6.756, 4.282, 25.587], [1.501, 0.781, 25.578], [10.321, 9.354, 20.106], [2.797, 9.523, 25.209], [8.142, 7.992, 22.045], [1.513, 6.049, 21.382], [9.522, 2.53, 23.818], [9.24, 8.26, 18.15], [5.407, 0.827, 21.99], [0.753, 5.68, 19.244], [9.194, 7.782, 25.63], [6.8, 6.029, 23.626], [10.199, 4.148, 18.487], [0.754, 4.279, 21.892], [6.797, 9.532, 23.62], [7.209, 5.756, 21.652], [1.894, 2.893, 19.006], [6.75, 7.433, 17.19], [5.72, 7.674, 22.033], [6.802, 2.539, 23.624], [2.808, 4.716, 17.298], [8.549, 2.413, 21.37], [1.549, 6.027, 23.626], [2.799, 2.526, 25.212], [6.753, 7.784, 25.579], [6.638, 9.723, 21.56], [7.615, 9.046, 19.812], [8.049, 9.529, 25.204], [4.269, 9.525, 23.818], [0.135, 0.78, 24.104], [8.05, 2.528, 25.208], [5.292, 9.066, 15.292], [8.05, 6.029, 25.211], [2.798, 6.024, 25.213], [0.134, 7.779, 24.105], [3.942, 7.776, 25.636], [2.505, 6.454, 18.133], [3.947, 4.275, 25.638], [1.132, 7.617, 17.21], [5.383, 7.777, 24.108], [0.212, 7.645, 21.811], [4.272, 6.027, 23.825], [6.513, 5.437, 18.069], [1.501, 7.776, 25.581], [0.138, 4.28, 24.108], [8.846, 6.454, 20.232], [1.457, 9.491, 21.416], [9.194, 0.777, 25.629], [9.521, 9.531, 23.812], [6.179, 6.186, 19.902], [3.942, 0.771, 25.631], [1.552, 2.536, 23.624], [5.637, 4.432, 21.982], [5.876, 2.016, 14.295], [0.446, 0.816, 22.008], [4.432, 7.356, 20.541], [5.388, 4.279, 24.112], [3.262, 3.142, 21.308], [1.478, 2.439, 21.149], [0.566, 10.452, 17.528], [4.274, 2.529, 23.824], [1.548, 9.528, 23.622], [9.197, 4.278, 25.632], [5.383, 0.777, 24.106], [8.322, 4.712, 18.187], [5.161, 2.625, 21.101], [1.505, 4.279, 25.586], [2.084, 8.701, 19.359], [9.522, 6.03, 23.822], [3.3, 9.762, 17.165], [1.879, 4.091, 14.341], [0.162, 3.935, 16.518], [4.426, 1.761, 19.254], [8.014, 10.093, 16.756], [4.336, 7.367, 18.43], [4.392, 4.557, 13.771], [7.39, 9.006, 17.872], [3.479, 3.173, 18.071], [7.155, 4.365, 13.833], [8.114, 0.492, 21.678], [0.455, 8.941, 18.244], [7.499, 2.441, 14.242], [6.994, 2.669, 20.289], [10.428, 8.846, 15.156], [7.993, 2.439, 15.845], [9.09, 8.009, 20.686], [5.836, 5.329, 14.359], [9.07, 7.687, 13.178], [0.04, 7.624, 14.01], [4.827, 9.352, 20.362], [9.934, 3.424, 13.916], [8.444, 4.32, 21.992], [3.442, 7.176, 16.123], [3.078, 5.861, 20.1], [4.478, 8.498, 16.659], [5.884, 5.272, 16.015], [10.02, 2.762, 19.979], [5.889, 6.974, 13.773], [2.449, 0.504, 20.526], [5.695, 9.727, 18.033]]}, "structure_after_r2SCAN": {"cell_angstrom": [10.5, 10.5, 31.0], "elements": "O O Si O O Si O Si Si O O O Si O O O O O O O O O O Si O O O O O Si Si O Si Si O O O O Si O O O O Si Si O Si Si Si O O Si Si O Si O O O Si O O O Si O Si O O Si O O O Si O O Hf O O O Hf O Hf O O O O O O Hf O O Hf O O O O O Hf O Hf O Hf O Hf O Hf Hf O Hf Hf Hf O Hf O O Hf O O Hf O Hf O Hf O O O O O O O O Hf Hf O Hf O O O O Hf O Hf O O O O O O O O O O Mo Mo O O Mo Mo O O O V V O Mo O O O O O Mo O O O O O", "tags": "1011100100000111101111000110011001011110001000101000001011010010000110101212212112111221121111211222112222122221212121221122122111121112222112121111111111111111111111111111111", "positions_angstrom": [[6.539, 7.532, 11.346], [4.267, 9.809, 8.97], [2.184, 1.346, 11.904], [3.539, 2.449, 16.524], [0.616, 1.856, 11.987], [1.011, 0.326, 6.923], [6.202, 9.382, 7.05], [7.362, 0.063, 12.13], [4.406, 6.244, 7.392], [1.91, 1.123, 5.822], [3.037, 5.492, 7.782], [6.726, 3.792, 5.362], [10.164, 8.204, 6.81], [1.139, 6.443, 10.141], [8.148, 0.841, 13.33], [2.409, 10.433, 12.683], [8.586, 2.985, 11.786], [7.624, 4.59, 7.78], [2.295, 9.003, 10.508], [6.14, 9.677, 12.695], [3.102, 2.523, 12.526], [2.639, 1.063, 10.36], [8.337, 10.475, 8.04], [10.288, 6.881, 9.352], [7.386, 8.302, 9.089], [1.892, 3.981, 9.53], [8.293, 9.552, 11.255], [5.408, 3.419, 7.644], [9.9, 5.67, 8.346], [2.564, 8.906, 12.114], [5.629, 8.142, 12.558], [10.489, 1.35, 7.628], [3.357, 1.663, 6.348], [1.515, 4.989, 10.737], [8.288, 2.269, 6.709], [0.208, 4.424, 11.513], [2.69, 5.04, 11.851], [0.104, 5.902, 14.716], [7.866, 8.108, 10.609], [9.252, 4.658, 5.858], [2.946, 2.609, 7.629], [0.332, 9.541, 6.197], [4.024, 8.238, 12.346], [2.288, 4.052, 7.958], [7.985, 3.82, 6.39], [8.599, 2.178, 9.344], [7.611, 2.538, 10.555], [4.647, 9.438, 7.429], [2.769, 10.185, 9.504], [0.233, 6.815, 6.175], [1.908, 10.267, 8.147], [6.268, 4.406, 8.633], [8.918, 1.454, 7.947], [4.84, 5.424, 6.026], [3.014, 4.036, 13.102], [10.433, 8.205, 8.424], [1.418, 7.982, 12.803], [6.585, 3.718, 10.071], [7.622, 9.087, 7.704], [9.137, 7.111, 10.465], [4.16, 0.255, 6.576], [5.475, 5.844, 8.6], [10.14, 3.127, 12.271], [4.175, 7.852, 7.182], [10.364, 5.351, 6.814], [8.543, 8.26, 6.651], [1.026, 4.237, 6.957], [0.425, 4.305, 14.904], [2.856, 8.095, 21.463], [4.233, 2.712, 5.432], [6.809, 1.252, 11.123], [5.255, 3.833, 6.047], [5.125, 4.302, 18.285], [6.849, 1.052, 25.334], [3.805, 10.628, 18.846], [6.852, 4.551, 25.344], [1.598, 1.05, 25.335], [10.373, 9.624, 19.854], [2.893, 9.792, 24.966], [8.238, 8.256, 21.811], [1.601, 6.31, 21.16], [9.619, 2.8, 23.575], [9.3, 8.46, 17.959], [5.485, 1.111, 21.742], [0.834, 5.941, 19.043], [9.29, 8.052, 25.387], [6.897, 6.298, 23.383], [10.343, 4.317, 18.37], [0.819, 4.552, 21.661], [6.894, 9.802, 23.377], [7.286, 6.037, 21.417], [1.888, 3.179, 18.797], [6.87, 7.51, 17.016], [5.818, 7.935, 21.783], [6.898, 2.808, 23.381], [2.848, 4.982, 17.101], [8.545, 2.695, 21.2], [1.646, 6.296, 23.383], [2.896, 2.796, 24.968], [6.85, 8.053, 25.336], [6.71, 9.998, 21.317], [7.664, 9.274, 19.574], [8.145, 9.798, 24.961], [4.366, 9.794, 23.575], [0.232, 1.05, 23.861], [8.146, 2.798, 24.965], [5.437, 9.19, 15.104], [8.146, 6.298, 24.968], [2.894, 6.293, 24.97], [0.231, 8.049, 23.862], [4.039, 8.046, 25.393], [2.547, 6.718, 17.927], [4.044, 4.544, 25.395], [1.17, 7.854, 16.968], [5.48, 8.046, 23.865], [0.294, 7.906, 21.555], [4.368, 6.296, 23.582], [6.652, 5.565, 17.914], [1.598, 8.045, 25.338], [0.235, 4.549, 23.865], [8.898, 6.713, 19.992], [1.515, 9.755, 21.183], [9.29, 1.046, 25.386], [9.617, 9.8, 23.569], [6.244, 6.425, 19.656], [4.038, 1.04, 25.388], [1.648, 2.806, 23.382], [5.703, 4.706, 21.741], [5.866, 2.036, 14.278], [0.536, 1.046, 21.786], [4.513, 7.63, 20.31], [5.485, 4.548, 23.869], [3.311, 3.429, 21.021], [1.526, 2.688, 20.962], [0.545, 10.682, 17.226], [4.371, 2.798, 23.581], [1.644, 9.797, 23.379], [9.294, 4.547, 25.389], [5.48, 1.046, 23.863], [8.456, 4.871, 18.027], [5.199, 2.906, 20.863], [1.601, 4.548, 25.343], [2.125, 8.998, 19.086], [9.618, 6.299, 23.579], [3.37, 10.064, 16.873], [1.9, 4.087, 14.257], [0.228, 3.925, 16.432], [4.45, 1.992, 19.018], [8.039, 10.156, 16.439], [4.355, 7.689, 18.21], [4.431, 4.533, 13.704], [7.441, 9.132, 17.624], [3.508, 3.431, 17.883], [7.182, 4.353, 13.718], [8.18, 0.753, 21.442], [0.501, 9.191, 17.992], [7.493, 2.436, 14.2], [7.039, 2.972, 20.046], [10.214, 8.833, 14.998], [7.986, 2.477, 15.798], [9.153, 8.276, 20.431], [5.874, 5.327, 14.254], [8.99, 7.513, 13.05], [-0.057, 7.579, 13.91], [4.883, 9.635, 20.137], [9.946, 3.411, 13.876], [8.516, 4.613, 21.78], [3.487, 7.413, 15.897], [3.168, 6.132, 19.872], [4.508, 8.741, 16.443], [5.948, 5.3, 15.895], [10.069, 2.977, 19.86], [5.887, 6.978, 13.702], [2.496, 0.76, 20.263], [5.762, 9.89, 17.782]]}, "run_times": ["melt and quench of 2 cells with the learned potential PET-MAD, 64 runs (175 atoms): 3,344 to 6,126 s each on 4 vCPUs (AMD EPYC, Intel Xeon).", "r²SCAN relaxation, 128 runs (175 atoms): 108 to 1,922 s each on 16 vCPUs (AMD EPYC, Intel Xeon).", "HSE06 single point, 3 runs (175 atoms): 608 to 1,364 s each on 16 vCPUs (AMD EPYC, Intel Xeon)."]}